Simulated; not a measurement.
{"material": "amorphous Ge₃₀Sb₁₃As₁₂Te₄₅", "nominal_atomic_percent": {"As": 12.0, "Ge": 30.0, "Sb": 13.0, "Te": 45.0}, "how_its_cells_were_made": "A learned potential (a NEP) cooled 6 melts of about 100 atoms (starting temperature 1200 K) at 0.7 to 2.1 K/ps, under 0.3 GPa, and another, PET-MAD, annealed them. VASP, in r²SCAN+rVV10 without spin, then relaxed each glass's atoms and volume at 0 K. The melts were cooled under a load, which was chosen to bring six trial glasses near their measured densities. So fast a quench leaves more disorder than a real glass has, and the composition may really crystallise or unmix.", "cell": "Number 1 of 6. One cell's values scatter about the glass's.", "atoms_in_the_cell": {"As": 12, "Ge": 29, "Sb": 12, "Te": 44}, "structure": {"method": "A learned potential's quench, last relaxed in r²SCAN+rVV10 by our DFT code.", "cubic_cell_side_angstrom": 14.331, "positions_angstrom": {"As": [[8.78, 6.87, 10.46], [6.63, 8.89, 12.8], [6.46, 6.22, 10.94], [9.75, 5.96, 6.34], [0.35, 6.63, 9.38], [13.73, 7.99, 1.16], [9.59, 4.58, 10.56], [3.99, 8.07, 10.18], [7.62, 3.17, 6.89], [1.94, 6.72, 12.52], [1.45, 7.34, 2.33], [12.51, 7.28, 8.35]], "Ge": [[7.94, 10.92, 13.37], [9.32, 12.91, 10.3], [2.21, 9.52, 3.25], [10.42, 0.3, 6.53], [8.51, 8.43, 2.05], [11.26, 12.51, 13.04], [4.93, 3.4, 3.63], [0.04, 13.63, 0.45], [7.26, 5.54, 5.97], [12.15, 2.37, 1.93], [8.58, 3.03, 12.36], [4.25, 9.05, 6.37], [10.26, 0.7, 13.28], [1.9, 8.61, 6.79], [11.59, 13.36, 2.74], [8.62, 2.63, 4.72], [3.63, 4.47, 11.12], [7.6, 11.63, 4.48], [3.01, 7.02, 0.41], [10.63, 5.39, 3.88], [5.65, 2.15, 5.72], [4.69, 3.08, 13.13], [13.32, 5.57, 0.9], [1.25, 6.22, 7.08], [4.27, 0.25, 1.11], [4.65, 9.16, 3.89], [7.15, 11.51, 7.02], [2.95, 4.34, 6.95], [1.63, 2.97, 1.31]], "Sb": [[13.37, 0.41, 10.12], [9.1, 7.55, 13.11], [3.68, 0.12, 10.73], [4.73, 11.9, 1.07], [5.37, 10.39, 10.48], [10.4, 3.87, 8.02], [5.73, 4.15, 9.36], [10.14, 8.62, 5.92], [1.94, 0.06, 6.48], [10.55, 11.43, 8.14], [12.05, 4.46, 11.7], [0.04, 8.63, 12.99]], "Te": [[12.19, 7.34, 11.71], [13.91, 0.25, 3.06], [10.48, 1.0, 10.24], [12.93, 1.46, 13.65], [7.89, 4.81, 3.29], [7.46, 13.3, 12.43], [6.71, 1.91, 10.8], [8.49, 11.15, 1.55], [3.87, 4.58, 1.01], [3.61, 5.49, 4.6], [4.52, 0.62, 7.51], [0.92, 2.65, 6.2], [1.63, 13.19, 9.12], [12.42, 11.6, 0.94], [8.3, 9.58, 8.44], [2.08, 2.56, 10.29], [10.73, 12.31, 4.98], [11.24, 2.52, 4.78], [1.94, 11.2, 1.23], [0.58, 4.59, 13.27], [7.89, 13.73, 8.2], [6.3, 1.8, 0.56], [10.12, 10.17, 12.1], [4.55, 11.37, 7.68], [11.0, 8.13, 3.17], [12.87, 9.88, 8.57], [0.6, 10.24, 5.21], [12.8, 13.69, 7.52], [6.96, 5.05, 13.27], [7.56, 8.77, 4.65], [5.19, 7.17, 7.95], [2.67, 0.99, 13.42], [13.14, 4.03, 9.07], [5.33, 8.4, 0.74], [1.66, 9.14, 9.43], [10.84, 4.75, 0.78], [13.26, 6.44, 5.86], [4.79, 11.88, 4.0], [14.25, 4.26, 3.01], [7.16, 0.53, 4.14], [3.48, 11.6, 12.09], [9.8, 0.61, 1.65], [13.49, 12.33, 11.64], [3.04, 1.33, 3.24]]}}, "density": {"method": "The volume that VASP's r²SCAN+rVV10 gave after the learned potential's quench.", "known_error": "It was about 4% under the measured density in 32 chalcogenide glasses and films.", "g_per_cm3": 5.69}, "thermal_conductivity": {"method": "Calculated by the harmonic theory of Allen and Feldman, in r²SCAN+rVV10 without spin, by our plane-wave PAW DFT code. That relaxed the cell's atoms again at its volume, to 0.003 eV/Å, and found its force constants by perturbation theory, at 300 eV and Γ. They were interpolated to 4×4×4 wavevectors. The long-ranged forces of the Born charges are left out in this cell, where the filled and empty levels at that k-point, which may be a defect's, lie within 0.5 eV, and the levels there are smeared by 0.05 eV. A mode's diffusivity sums its couplings to the others by the heat flux, and we gave that sum's delta function a Gaussian's standard deviation of 0.33 meV, which is four spacings of the lower half of the modes. The modes have Bose–Einstein statistics, and the structure is frozen at every temperature. Anharmonicity, the long free paths of sound waves, any electrons' heat and a film's interfaces are left out.", "known_error": "It usually reads low, and it failed its check on changes. For about 35 chalcogenide glasses and films at room temperature, it gave a median of about 0.75 of the measured value, and 0.6 to 1.15 for eight in ten. Most bulk selenides read about 0.7, as did Ge₂Sb₂Te₅, the best-measured film, while one laboratory's films and two Te-rich glasses mostly read high. It followed the changes among bulk Ge–Ga–Se glasses, but among like tellurides it did worse than assuming none. Other temperatures are unchecked, and many such glasses soften or crystallise below 600 K.", "at_300_k_w_per_m_k": 0.161, "along_x_y_and_z_at_300_k_w_per_m_k": [0.167, 0.154, 0.161], "by_temperature_w_per_m_k": {"100 K": 0.15, "150 K": 0.156, "200 K": 0.159, "250 K": 0.16, "300 K": 0.161, "400 K": 0.161, "500 K": 0.162, "600 K": 0.162}}, "notes_on_the_results": {"remarks": ["1 of the 6 melts showed Bragg peaks at first, and ended amorphous only when cooled again, faster."]}, "run_times": ["r²SCAN+rVV10 relaxation, perturbation theory and Allen–Feldman sums in our DFT code (97 atoms): 926 s on 16 vCPUs (AMD EPYC)."]}